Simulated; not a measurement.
{"formula": "Ca3WO6", "space_group": "P2_1/c", "property": "relaxed structure and ground state", "method": {"name": "LDA", "program": "dft", "in_general": "The crystal is relaxed with density functional theory in a plane-wave PAW code, using LDA, the local density approximation, with spin. DFT starts from a learned potential's guess (PET-MAD or PET-OMat) where that lies near the starting structure, and from the starting structure too where the guess goes far. A few collinear magnetic orders are tried wherever a moment survives, and the relaxation keeps the starting symmetry unless such an order lowers it. All this is at 0 K, for perfectly ordered crystals, without zero-point energy, spin–orbit coupling, a Hubbard U or long-range dispersion forces.", "caveats": ["Its PAW files were made for PBE, and in tests two programs' LDA formation energies typically differed by 0.01 eV per atom, and by 0.02 in oxides."]}, "structure": {"cell": {"a": 5.435, "b": 5.738, "c": 9.518, "beta": 124.38}, "sites": [["Ca", "2a", 0, 0, 0], ["Ca", "4e", 0.2246, 0.0607, 0.7425], ["W", "2d", 0.5, 0, 0.5], ["O", "4e", 0.1616, 0.176, 0.4484], ["O", "4e", 0.2577, 0.7233, 0.4255], ["O", "4e", 0.393, 0.0565, 0.2736]], "relaxed_in": "LDA", "starting_structure": "a measured one from the Crystallography Open Database", "before_relaxation": {"space_group": "P2_1/c", "cell": {"a": 5.552, "b": 5.81, "c": 9.728, "beta": 124.61}, "sites": [["Ca", "2a", 0, 0, 0], ["Ca", "4e", 0.2294, 0.0569, 0.7442], ["W", "2d", 0.5, 0, 0.5], ["O", "4e", 0.1676, 0.1755, 0.4505], ["O", "4e", 0.2641, 0.7248, 0.4306], ["O", "4e", 0.387, 0.0526, 0.2746]]}}, "values": {"volume_Å3_per_atom": 12.25, "density_g_per_cm3": 5.42, "formation_energy_eV_per_atom": -3.18, "band_gap_eV": 3.21, "least_direct_gap_eV": 3.4, "magnetic_order": "none"}, "measured": ["Measured at an unlisted temperature: a = 5.552 Å, b = 5.810 Å, c = 9.728 Å and β = 124.61° (Day et al., Journal of Solid State Chemistry, 2011; COD 1563081). The relaxed volume is 5.2% smaller. In the measured cell, the relaxed fractional coordinates put every atom within 0.05 Å of its measured place."], "notes_on_the_results": {"notes": ["Relaxed Ca₃WO₆: space group P2_1/c, 20 atoms in the primitive cell, 12.25 Å³ per atom, 5.42 g/cm³", "Neighbours: Ca1 has 6 O (2 at 2.23, 2 at 2.27 and 2 at 2.29 Å) [CaO₆ octahedron, angles 84 to 96°]. Ca2 has 8 O at 2.27 to 2.95 Å [1 more O at 3.34 Å]. W has 6 O (2 at 1.90 and 4 at 1.92 Å) [WO₆ octahedron]. O1 has 1 W at 1.90 Å and 4 Ca (2 at 2.23 to 2.29 and 2 at 2.64 to 2.70 Å). O2 has 1 W at 1.92 Å and 4 Ca (3 at 2.29 to 2.50 and 1 at 2.95 Å). O3 has 1 W at 1.92 Å and 3 Ca (2 at 2.27 and 1 at 2.33 Å). The shortest Ca–Ca distance is 3.16 Å and Ca–W 3.23 Å.", "Formation energy: −3.180 eV per atom, from fcc Ca (space group Fm-3m), bcc W (space group Im-3m) and O₂ molecules.", "Magnetism: no moments survive from a start with parallel spins.", "Band gap (LDA): 3.21 eV, indirect, from the zone-boundary point k = (0.5, 0, 0) to Γ. The least direct gap is 3.40 eV, at Γ. Here k is in the reciprocal axes of the conventional cell."]}, "run_times": {"this_calculation": ["LDA single point, 2 runs (20 atoms): 12 s (36 k-points, spin-polarised) and 17 s (160 k-points) on 4 vCPUs (AMD EPYC).", "LDA relaxation (20 atoms, 36 k-points, 5 steps): 10 s on 4 vCPUs (AMD EPYC).", "LDA single point with band energies (20 atoms, 36 k-points, bands at 91 k-points): 25 s on 16 vCPUs (Intel Xeon).", "LDA single point with band energies (20 atoms, 36 k-points, bands at 27 k-points): 11 s on 4 vCPUs (AMD EPYC).", "Together these used 10 vCPU-minutes."]}}